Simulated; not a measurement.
{"formula": "Ba2SiO4", "space_group": "Pnma", "property": "relaxed structure and ground state", "method": {"name": "PBE0", "program": "dft", "in_general": "The crystal is relaxed with density functional theory in a plane-wave PAW code, using PBE0, a hybrid functional with a quarter of exact exchange, with spin. DFT starts from a learned potential's guess (PET-MAD or PET-OMat) where that lies near the starting structure, and from the starting structure too where the guess goes far. A few collinear magnetic orders are tried wherever a moment survives, and the relaxation keeps the starting symmetry unless such an order lowers it. All this is at 0 K, for perfectly ordered crystals, without zero-point energy, spin–orbit coupling, a Hubbard U or long-range dispersion forces. Here r²SCAN relaxes each crystal first and searches its magnetic orders. PBE0 then relaxes it again on a coarser k-mesh, and its energy is corrected to the usual mesh by the change that r²SCAN shows between the two. In HSE06, where we tested it, that leaves an error of about 2 meV per atom in an insulator, and up to 20 in a metal. Where both functionals give a crystal no moments and a gap of over 0.15 eV, and r²SCAN shows that the coarser mesh displaces its structure, that is corrected in the same way."}, "values": {"volume_Å3_per_atom": 15.99, "density_g_per_cm3": 5.44, "formation_energy_eV_per_atom": -3.115, "band_gap_eV": 7.17, "least_direct_gap_eV": 7.17, "magnetic_order": "none"}, "structure": {"cell": {"a": 7.496, "b": 5.807, "c": 10.285}, "sites": [["Ba", "4c", 0.0067, 0.25, 0.1949], ["Ba", "4c", 0.3384, 0.25, 0.9184], ["Si", "4c", 0.2733, 0.25, 0.5793], ["O", "4c", 0.1936, 0.25, 0.4299], ["O", "4c", 0.4902, 0.25, 0.5817], ["O", "8d", 0.195, 0.0191, 0.6497]], "relaxed_in": "PBE0", "starting_structure": "a calculated one from the Materials Project", "before_relaxation": {"space_group": "Pnma", "cell": {"a": 7.559, "b": 5.828, "c": 10.284}, "sites": [["Ba", "4c", 0.0081, 0.25, 0.1937], ["Ba", "4c", 0.3398, 0.25, 0.9149], ["Si", "4c", 0.2717, 0.25, 0.5801], ["O", "4c", 0.1927, 0.25, 0.4303], ["O", "4c", 0.4873, 0.25, 0.5839], ["O", "8d", 0.1935, 0.0198, 0.6509]]}}, "notes_on_the_results": {"notes": ["Relaxed Ba₂SiO₄: space group Pnma, 28 atoms in the primitive cell, 15.99 Å³ per atom, 5.44 g/cm³", "Neighbours: Ba1 has 9 O at 2.68 to 3.13 Å. Ba2 has 10 O at 2.61 to 3.25 Å and 1 Si at 3.26 Å [1 more O at 3.65 Å]. Si has 4 O (3 at 1.63 and 1 at 1.65 Å) [SiO₄ tetrahedron]. O1 has 1 Si at 1.65 Å and 5 Ba at 2.68 to 3.09 Å. O2 has 1 Si at 1.63 Å and 4 Ba (1 at 2.61, 1 at 2.85 and 2 at 3.13 Å). O3 has 1 Si at 1.63 Å and 5 Ba at 2.70 to 3.25 Å. The shortest Ba–Ba distance is 3.78 Å.", "Formation energy: −3.115 eV per atom, from bcc Ba (space group Im-3m), Si (space group Fd-3m) and O₂ molecules.", "Magnetism: no moments.", "r²SCAN had relaxed the crystal to 15.99 Å³ per atom.", "Band gap (PBE0): 7.17 eV, direct, at Γ. On this structure r²SCAN's gap is 5.40 eV, and direct."]}, "run_times": {"this_calculation": ["r²SCAN single point, 2 runs (28 atoms): 21 s (8 k-points) and 72 s (24 k-points, spin-polarised) on 4 vCPUs (Intel Xeon).", "r²SCAN single point, 2 runs (28 atoms, 90 k-points): 6 to 16 s each on 16 vCPUs (AMD EPYC).", "r²SCAN relaxation (28 atoms, 24 k-points, 6 steps): 45 s on 16 vCPUs (AMD EPYC).", "PBE0 relaxation (28 atoms, 8 k-points, 6 steps): 2.6 min on 16 vCPUs (AMD EPYC).", "r²SCAN single point with band energies (28 atoms, 24 k-points, bands at 57 k-points): 11 s on 16 vCPUs (AMD EPYC).", "r²SCAN single point with band energies (28 atoms, 24 k-points, bands at 4 k-points): 18 s on 4 vCPUs (Intel Xeon).", "PBE0 single point (28 atoms, 18 k-points): 48 s on 16 vCPUs (AMD EPYC).", "Together these used 83 vCPU-minutes."]}}